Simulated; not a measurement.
{"formula": "Tl2Zn2PuTe4", "space_group": "C2/m", "property": "magnetic ground state among collinear orders", "method": {"name": "r²SCAN+rVV10", "program": "dft", "known_error": "On compounds of Ce, Yb and the actinides in our tests, it told rightly whether a magnet has a net moment or is an antiferromagnet in 29 of 41, and gave moments to 30 of 43 that have no magnetic order."}, "notes": ["The moments are spins alone, and a site's is that within a sphere whose radius is about 0.4 of its atom's shortest bond.", "A label such as Te2 counts that element's sites, in the structure's order.", "The values with spin–orbit coupling rest on a further run, with no atom moved and the spins started along c. All the others leave it out. A small change in an actinide's spin doesn't show that the coupling matters little.", "A partly filled 5f shell has several states in r²SCAN, and a calculation can end in one that is up to 0.1 eV per atom above the lowest, with another gap and another ranking of the magnetic orders. In our tests, r²SCAN's volumes for metals with moments on plutonium ran from 6% too small to 10% too large.", "The moments on plutonium are the spins alone, without the orbital moment, which opposes the spin and is usually as large or larger. The real moments on plutonium, and their order, may be quite different, and in many such metals they vanish. With five 5f electrons plutonium's real moment is about 1 μB at most, and with six it is zero, so a larger spin here doesn't mean a larger real moment.", "DFT can miss strong correlation in the 5f bands of plutonium, so the real states at the Fermi level may be quite different.", "r²SCAN+rVV10 can give a metal moments that are too large, or that the real one lacks, and can choose the wrong order."], "caution": "Some of these results are doubtful; see the notes after them.", "structure": {"cell": {"a": 16.096, "b": 4.294, "c": 8.453, "beta": 107.35}, "sites": [["Tl", "4i", 0.1275, 0, 0.5449], ["Zn", "4i", 0.3305, 0, 0.0193], ["Pu", "2a", 0, 0, 0], ["Te", "4i", 0.2077, 0, 0.1841], ["Te", "4i", 0.4804, 0, 0.2579]], "relaxed_in": "r²SCAN+rVV10", "starting_structure": "a calculated one from the Alexandria database"}, "values": {"magnetic_order": "antiferromagnetic", "kind_of_order_is_decided_in_this_method": false, "net_moment_μB_per_formula_unit": 0.0, "site_moments_μB": {"Pu": [5.27, -5.27], "Te2": [0.03, -0.03]}, "with_spin_orbit": {"sizes_of_spin_moments_μB": {"Pu": 5.03}}, "without_it_on_the_same_k_points": {"sizes_of_spin_moments_μB": {"Pu": 5.26}}, "list_of_orders": [{"order": "the ground state's order (spins opposed in none of the Pu–Pu pairs at 4.29 Å, all at 8.33 Å and none at 8.45 Å)", "energy_meV_per_magnetic_atom": -18.7}, {"order": "spins opposed in none of the Pu–Pu pairs at 4.29 Å, all at 8.33 Å and all at 8.45 Å", "energy_meV_per_magnetic_atom": -16.9}, {"order": "spins opposed in none of the Pu–Pu pairs at 4.29 Å, none at 8.33 Å and all at 8.45 Å", "energy_meV_per_magnetic_atom": -15.3}, {"order": "parallel spins", "energy_meV_per_magnetic_atom": 0}, {"order": "spins opposed in all of the Pu–Pu pairs at 4.29 Å, half at 8.33 Å and all at 8.45 Å", "energy_meV_per_magnetic_atom": 18.9}]}, "ground_state": {"method": "r²SCAN+rVV10", "program": "dft", "energy_above_hull_meV_per_atom": 75}, "notes_on_the_results": {"notes": ["By their coarse meshes of k-points, the list's energies can be several meV off.", "The magnetic order is undecided, since the lowest states are too close to rank with confidence. One of them has a net moment of 5.6 μB per formula unit, and the values are for another. Spins are parallel out to 4.29 Å, and opposed in all of the Pu–Pu pairs at 8.33 Å and in none at 8.45 Å. The spins form alternating (100) layers, 7.7 Å apart.", "This is the lowest state found from six collinear starts. The list's distances and energies, per Pu, are from rougher runs with fewer k-points, on the structure relaxed from parallel spins. With the two compared states relaxed and with the full k-points, this state lies 2.4 meV per Pu below parallel spins. The list leaves out further states, from +29 up.", "Spin–orbit coupling takes the ground state's density of states at the Fermi level from 0.39 to 0.46 per eV per atom."]}}